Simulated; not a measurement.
{"formula": "CsPd2Te3", "space_group": "P-3m1", "property": "effective masses", "method": {"name": "r²SCAN+rVV10 without spin–orbit coupling or phonons, as the bare bands' conductivity masses, averaged over each edge's carriers at 300 K", "program": "The DFT code and BoltzTraP2 26.3.1", "known_error": "In our tests against HSE06 with spin–orbit coupling, r²SCAN's mean masses were 8% off for the electrons of 12 semiconductors and 13% off for the holes of nine, which were mostly too light."}, "notes": ["A carrier's mass is the harmonic mean over directions.", "The distance to the next band is the least at one k-point, among the states within 0.1 eV of the edge.", "Spin–orbit coupling on its heavy atoms can change the masses markedly.", "Coordinates of k are in the reciprocal axes of the conventional cell.", "The remaining notes are on the crystal's structure and ground state.", "Without spin–orbit coupling, a narrow gap in r²SCAN+rVV10 of a compound of Sb, Te, Hg or Tl can be too wide as well as too narrow."], "caution": "The crystal's structure or ground state is in some doubt; see the notes after the results.", "structure": {"cell": {"a": 7.924, "c": 7.253}, "sites": [["Cs", "2d", "1/3", "2/3", 0.3712], ["Pd", "1a", 0, 0, 0], ["Pd", "3e", 0.5, 0, 0], ["Te", "6i", 0.17, 0.83, 0.8158]], "relaxed_in": "r²SCAN+rVV10", "starting_structure": "a calculated one, made by putting other elements into a structure from the Materials Project or the Crystallography Open Database and relaxing it with the learned potential PET-OMat"}, "values": {"electron_mass_mₑ": 0.44, "electron_masses_by_direction_mₑ": {"in the ab plane": 0.3, "along c": 6.8}, "electron_density_of_states_mass_mₑ": 2.1, "effective_density_of_conduction_states_at_300_K_per_cm3": 7.7e+19, "conduction_bottom_at": "near k = (0.49, 0, 0.25)", "distance_to_the_next_conduction_band_eV": 0.28, "hole_mass_mₑ": 0.67, "hole_masses_by_direction_mₑ": {"in the ab plane": 0.56, "along c": 1.1}, "hole_density_of_states_mass_mₑ": 0.95, "effective_density_of_valence_states_at_300_K_per_cm3": 2.3e+19, "valence_top_at": "K", "distance_to_the_next_valence_band_eV": 0.4}, "ground_state": {"method": "r²SCAN+rVV10", "program": "dft", "energy_above_hull_meV_per_atom": 23, "magnetic_order": "none"}, "notes_on_the_results": {"notes": ["The remaining notes are on the crystal's structure and ground state.", "Another structure of this formula, one from Alexandria in space group R-3m, lies 11 meV per atom below the crystal."]}, "run_times": {"this_property": ["r²SCAN+rVV10 single point with band energies, 6 runs (12 atoms, 80 k-points): from 8 s (bands at 26 k-points) to 27 s (bands at 320 k-points) on 16 vCPUs (Intel Xeon), summing to 1.9 min.", "r²SCAN+rVV10 single point with band energies (12 atoms, 80 k-points, bands at 1 k-point): 16 s on 4 vCPUs (Intel Xeon).", "BoltzTraP2, band interpolation and Boltzmann transport (12 atoms, 5 bands, 629 irreducible k-points): 15 s on 4 vCPUs (AMD EPYC).", "Together these used 33 vCPU-minutes."]}}